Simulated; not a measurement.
{"material": "monolayer MoSSe (Se side down) on WSi₂(110)", "family": "contacts to monolayer semiconductors", "design": {"channel": "Se-down-MoSSe", "contact": "WSi2", "face": null}, "system": "monolayer MoSSe (Se side down) on WSi₂(110)", "channel": "MoSSe (Se side down)", "contact": "WSi₂", "contact_structure": "C11b", "contact_face": "(110)", "method": "One unstrained sheet on a slab of the contact, relaxed in r²SCAN+rVV10 by our DFT code, with 0.1 eV of Gaussian smearing, from a structure that the learned potential PET-MAD had chosen and relaxed. The free sheet's HSE06 band edges, with spin–orbit shifts from r²SCAN in VASP, are placed by the electrostatic potential at the sheet's innermost atoms. The values are the cells' weighted mean.", "check_against_measurements": {"summary": "Against published spectra of 18 monolayers on clean conductors (such as those of Bruix et al.), hole barriers were 0.20 eV off (root mean square, and 0.64 at worst), and the change from one channel to another 0.13 eV off, while three monolayer transistors' electron barriers (Xing et al. and Liu et al.) were 0.16 to 0.63 eV under the calculated ones. The change from one contact to another is much less sure: in those spectra it was 0.23 eV off, no better than predicting no change (0.20), and in devices, mostly of thicker flakes that were calculated as one sheet, it was 0.34 eV off against 0.42, a gain that rests on one laboratory's series, with only 5 of 14 large calculated changes measured at half their size or more. One more measured contact gave no result, as its relaxation didn't settle. A later comparison, with one spectrum each of MoSSe, WSSe, PtTe₂, phosphorene, arsenene and PbI₂ (such as that of Sakano et al.), was worse: their hole barriers were 0.38 eV off (0.73 for phosphorene), and a change of channel 0.41 eV, against 0.73 for predicting none. Beyond those, only the dichalcogenides of Mo and W, PtSe₂, InSe and GaSe were compared. The other properties, the metallic compounds and most of the other contacts weren't.", "properties": {"electron barrier": {"bar": "missed, with an error of 0.23 eV in a change of contact in spectra, against 0.20 for predicting no change, though it met the bar in devices and, over all the spectra, for a change of channel", "least_change_taken_as_resolved": "0.45 eV"}, "hole barrier": {"bar": "missed, with an error of 0.23 eV in a change of contact in spectra, against 0.20 for predicting no change, though it met the bar in devices and, over all the spectra, for a change of channel", "least_change_taken_as_resolved": "0.45 eV"}}, "failed": {"a barrier's change between two contacts, against spectra": "an error in a change of 0.23 eV, against a bar of 0.40 and 0.20 for predicting no change, though it beat that against devices"}}, "limits": "This is an ideal, clean and static contact to an undoped sheet, unlike a metal that is evaporated straight onto one. The free sheet's edges are moved rigidly, which leaves out the contact's screening of the gap and the mixing of their states. Barriers read from transistors can be far lower. Only pure Fe, Co and Ni have spin, and no charge density wave is looked for, though a contact's free top layer can relax into one. The sheet can shift one thin slab's work function by up to about 0.3 eV.", "notes": ["its edges are moved with the potential at its middle, so once carriers enter a band that lies on one side, the barriers can be off by about 0.3 eV"], "caution": "Some of these results are doubtful; see the notes after them.", "definitions": "The electron barrier is the sheet's conduction edge less the Fermi level, and the hole barrier the Fermi level less its valence edge. The spacing is between the two facing planes of atoms. The work of separation parts the two without letting either relax.", "free_sheet": {"structure": "Janus 2H", "lattice_A": [3.237, 3.237], "ionisation_energy_eV": 5.588, "electron_affinity_eV": 3.641}, "values": {"electron_barrier_eV": 0.699, "hole_barrier_eV": 1.249, "work_function_of_slab_underside_eV": 4.329, "vacuum_level_change_on_adding_sheet_eV": 0.723, "rigid_work_of_separation_J_per_m2": 0.761, "spacing_between_outer_planes_A": 2.857}, "cells": [{"contact_thickness": "4 planes", "contact_strains": [-0.02, -0.0271], "area_A2": 117.94, "weight": 0.5, "values": {"electron_barrier_eV": 0.701, "hole_barrier_eV": 1.246, "work_function_of_slab_underside_eV": 4.356, "vacuum_level_change_on_adding_sheet_eV": 0.701, "rigid_work_of_separation_J_per_m2": 0.738, "spacing_between_outer_planes_A": 2.882}, "largest_force_eV_per_A": 0.037, "structure_from_learned_potential": {"cell_A": [[-3.237, 11.212, 0.0], [-8.092, -8.409, 0.0], [0.0, 0.0, 27.148]], "symbols": ["Mo", "S", "Se", "Mo", "S", "Se", "Mo", "S", "Se", "Mo", "S", "Se", "Mo", "S", "Se", "Mo", "S", "Se", "Mo", "S", "Se", "Mo", "S", "Se", "Mo", "S", "Se", "Mo", "S", "Se", "Mo", "S", "Se", "Mo", "S", "Se", "Mo", "S", "Se", "W", "W", "W", "W", "W", "W", "W", "Si", "Si", "Si", "Si", "Si", "Si", "Si", "Si", "Si", "Si", "Si", "Si", "Si", "Si", "W", "W", "W", "W", "W", "W", "W", "Si", "Si", "Si", "Si", "Si", "Si", "Si", "Si", "Si", "Si", "Si", "Si", "Si", "Si", "W", "W", "W", "W", "W", "W", "W", "Si", "Si", "Si", "Si", "Si", "Si", "Si", "Si", "Si", "Si", "Si", "Si", "Si", "Si", "W", "W", "W", "W", "W", "W", "W", "Si", "Si", "Si", "Si", "Si", "Si", "Si", "Si", "Si", "Si", "Si", "Si", "Si", "Si"], "positions_A": [[-15.964, -4.258, 18.512], [-15.954, -2.43, 20.128], [-16.005, -2.339, 16.925], [-17.597, -1.451, 18.642], [-17.58, 0.451, 20.148], [-17.604, 0.387, 16.954], [-19.209, 1.354, 18.598], [-19.125, 3.277, 20.046], [-19.286, 3.151, 16.852], [-14.363, -1.451, 18.587], [-14.366, 0.429, 20.13], [-14.357, 0.407, 16.941], [-15.973, 1.369, 18.559], [-15.958, 3.306, 19.952], [-15.941, 3.085, 16.636], [-17.559, 4.15, 18.361], [-17.529, 5.991, 19.911], [-17.722, 6.029, 16.591], [-12.738, 1.356, 18.594], [-12.823, 3.281, 20.048], [-12.632, 3.173, 16.852], [-14.367, 4.176, 18.358], [-14.436, 6.015, 19.904], [-14.264, 6.096, 16.59], [-15.997, 6.952, 18.315], [-15.977, 8.72, 20.018], [-16.012, 8.972, 16.787], [-9.496, 1.355, 18.576], [-9.473, 3.229, 20.104], [-9.535, 3.228, 16.908], [-11.12, 4.166, 18.589], [-11.178, 6.032, 20.127], [-11.066, 6.032, 16.922], [-12.75, 6.959, 18.51], [-12.763, 8.803, 20.099], [-12.717, 8.865, 16.903], [-14.369, 9.76, 18.558], [-14.352, 11.62, 20.127], [-14.359, 11.641, 16.926], [-0.015, -0.002, 13.826], [-2.565, 3.587, 13.925], [-4.401, -0.369, 13.908], [-6.238, -4.408, 13.814], [-5.077, 7.182, 13.857], [-6.908, 3.202, 13.924], [-8.78, -0.793, 13.823], [-9.231, 4.283, 13.958], [-8.528, -3.327, 13.953], [-2.295, 1.068, 13.898], [-4.151, -2.922, 13.965], [-2.987, 8.686, 13.946], [-4.838, 4.68, 13.887], [-6.707, 0.68, 13.91], [-7.183, 5.735, 13.929], [-6.492, -1.881, 13.938], [-8.333, -5.886, 13.938], [-2.096, -1.491, 13.937], [-9.043, 1.738, 13.944], [-2.765, 6.124, 13.933], [-4.635, 2.13, 13.902], [-10.057, 1.001, 11.614], [-1.272, 1.802, 11.614], [-3.121, -2.202, 11.614], [-8.207, 5.005, 11.614], [-3.815, 5.406, 11.614], [-5.664, 1.402, 11.614], [-7.514, -2.603, 11.614], [-7.967, 2.476, 11.654], [-7.274, -5.133, 11.654], [-1.031, -0.728, 11.654], [-6.118, 6.48, 11.654], [-9.817, -1.529, 11.654], [-3.574, 2.876, 11.654], [-5.424, -1.128, 11.654], [-5.904, 3.931, 11.654], [-5.211, -3.677, 11.654], [-10.297, 3.531, 11.654], [-4.055, 7.936, 11.654], [-7.754, -0.073, 11.654], [-1.512, 4.332, 11.654], [-3.361, 0.327, 11.654], [-8.785, -0.801, 9.402], [0.0, 0.0, 9.402], [-5.086, 7.208, 9.402], [-6.936, 3.204, 9.402], [-2.543, 3.604, 9.402], [-4.393, -0.4, 9.402], [-6.242, -4.405, 9.402], [-6.696, 0.674, 9.334], [-9.239, 4.278, 9.334], [-2.997, 8.682, 9.334], [-4.846, 4.678, 9.334], [-8.545, -3.331, 9.334], [-2.303, 1.074, 9.334], [-4.152, -2.93, 9.334], [-4.633, 2.129, 9.334], [-7.176, 5.733, 9.334], [-9.025, 1.729, 9.334], [-2.783, 6.134, 9.334], [-6.482, -1.875, 9.334], [-8.332, -5.879, 9.334], [-2.09, -1.474, 9.334], [-7.514, -2.603, 7.174], [-10.057, 1.001, 7.174], [-3.815, 5.406, 7.174], [-5.664, 1.402, 7.174], [-1.272, 1.802, 7.174], [-3.121, -2.202, 7.174], [-8.207, 5.005, 7.174], [-5.424, -1.128, 7.0], [-7.967, 2.476, 7.0], [-9.817, -1.529, 7.0], [-3.574, 2.876, 7.0], [-7.274, -5.133, 7.0], [-1.031, -0.728, 7.0], [-6.118, 6.48, 7.0], [-3.361, 0.327, 7.0], [-5.904, 3.931, 7.0], [-7.754, -0.073, 7.0], [-1.512, 4.332, 7.0], [-5.211, -3.677, 7.0], [-10.297, 3.531, 7.0], [-4.055, 7.936, 7.0]]}, "structure_after_dft": {"cell_A": [[-3.237, 11.212, 0.0], [-8.092, -8.409, 0.0], [0.0, 0.0, 27.148]], "symbols": ["Mo", "S", "Se", "Mo", "S", "Se", "Mo", "S", "Se", "Mo", "S", "Se", "Mo", "S", "Se", "Mo", "S", "Se", "Mo", "S", "Se", "Mo", "S", "Se", "Mo", "S", "Se", "Mo", "S", "Se", "Mo", "S", "Se", "Mo", "S", "Se", "Mo", "S", "Se", "W", "W", "W", "W", "W", "W", "W", "Si", "Si", "Si", "Si", "Si", "Si", "Si", "Si", "Si", "Si", "Si", "Si", "Si", "Si", "W", "W", "W", "W", "W", "W", "W", "Si", "Si", "Si", "Si", "Si", "Si", "Si", "Si", "Si", "Si", "Si", "Si", "Si", "Si", "W", "W", "W", "W", "W", "W", "W", "Si", "Si", "Si", "Si", "Si", "Si", "Si", "Si", "Si", "Si", "Si", "Si", "Si", "Si", "W", "W", "W", "W", "W", "W", "W", "Si", "Si", "Si", "Si", "Si", "Si", "Si", "Si", "Si", "Si", "Si", "Si", "Si", "Si"], "positions_A": [[-15.971, -4.234, 18.5], [-15.963, -2.41, 20.108], [-15.982, -2.312, 16.915], [-17.592, -1.43, 18.618], [-17.596, 0.462, 20.127], [-17.578, 0.426, 16.931], [-19.209, 1.368, 18.567], [-19.136, 3.29, 19.995], [-19.259, 3.155, 16.786], [-14.358, -1.422, 18.602], [-14.35, 0.453, 20.131], [-14.374, 0.433, 16.939], [-15.97, 1.385, 18.584], [-15.951, 3.333, 19.933], [-15.925, 3.093, 16.65], [-17.566, 4.16, 18.355], [-17.525, 6.021, 19.869], [-17.71, 6.047, 16.607], [-12.733, 1.372, 18.585], [-12.796, 3.294, 20.018], [-12.626, 3.181, 16.813], [-14.342, 4.181, 18.354], [-14.425, 6.041, 19.866], [-14.272, 6.103, 16.602], [-15.988, 7.002, 18.293], [-15.961, 8.752, 19.988], [-16.042, 9.023, 16.735], [-9.487, 1.372, 18.523], [-9.471, 3.234, 20.055], [-9.523, 3.262, 16.842], [-11.11, 4.178, 18.558], [-11.164, 6.042, 20.087], [-11.067, 6.045, 16.874], [-12.736, 6.974, 18.489], [-12.756, 8.82, 20.058], [-12.723, 8.866, 16.855], [-14.363, 9.776, 18.532], [-14.326, 11.64, 20.076], [-14.37, 11.649, 16.893], [-0.024, -0.003, 13.846], [-2.559, 3.581, 13.934], [-4.406, -0.364, 13.932], [-6.246, -4.402, 13.797], [-5.067, 7.16, 13.901], [-6.907, 3.214, 13.926], [-8.775, -0.784, 13.818], [-9.225, 4.296, 13.979], [-8.522, -3.31, 13.958], [-2.301, 1.059, 13.878], [-4.144, -2.918, 13.976], [-2.978, 8.684, 14.019], [-4.838, 4.669, 13.869], [-6.708, 0.693, 13.918], [-7.203, 5.747, 13.937], [-6.496, -1.892, 13.989], [-8.339, -5.888, 13.978], [-2.1, -1.512, 13.948], [-9.053, 1.735, 13.94], [-2.75, 6.115, 13.937], [-4.634, 2.134, 13.872], [-10.057, 1.001, 11.64], [-1.272, 1.802, 11.64], [-3.121, -2.202, 11.64], [-8.207, 5.005, 11.64], [-3.815, 5.406, 11.64], [-5.664, 1.402, 11.64], [-7.514, -2.603, 11.64], [-7.967, 2.476, 11.665], [-7.274, -5.133, 11.665], [-1.031, -0.728, 11.665], [-6.118, 6.48, 11.665], [-9.817, -1.529, 11.665], [-3.574, 2.876, 11.665], [-5.424, -1.128, 11.665], [-5.904, 3.931, 11.665], [-5.211, -3.677, 11.665], [-10.297, 3.531, 11.665], [-4.055, 7.936, 11.665], [-7.754, -0.073, 11.665], [-1.512, 4.332, 11.665], [-3.361, 0.327, 11.665], [-8.785, -0.801, 9.387], [0.0, 0.0, 9.387], [-5.086, 7.208, 9.387], [-6.936, 3.204, 9.387], [-2.543, 3.604, 9.387], [-4.393, -0.4, 9.387], [-6.242, -4.405, 9.387], [-6.696, 0.674, 9.348], [-9.239, 4.278, 9.348], [-2.997, 8.682, 9.348], [-4.846, 4.678, 9.348], [-8.545, -3.331, 9.348], [-2.303, 1.074, 9.348], [-4.152, -2.93, 9.348], [-4.633, 2.129, 9.348], [-7.176, 5.733, 9.348], [-9.025, 1.729, 9.348], [-2.783, 6.134, 9.348], [-6.482, -1.875, 9.348], [-8.332, -5.879, 9.348], [-2.09, -1.474, 9.348], [-7.514, -2.603, 7.191], [-10.057, 1.001, 7.191], [-3.815, 5.406, 7.191], [-5.664, 1.402, 7.191], [-1.272, 1.802, 7.191], [-3.121, -2.202, 7.191], [-8.207, 5.005, 7.191], [-5.424, -1.128, 7.032], [-7.967, 2.476, 7.032], [-9.817, -1.529, 7.032], [-3.574, 2.876, 7.032], [-7.274, -5.133, 7.032], [-1.031, -0.728, 7.032], [-6.118, 6.48, 7.032], [-3.361, 0.327, 7.032], [-5.904, 3.931, 7.032], [-7.754, -0.073, 7.032], [-1.512, 4.332, 7.032], [-5.211, -3.677, 7.032], [-10.297, 3.531, 7.032], [-4.055, 7.936, 7.032]]}}, {"contact_thickness": "5 planes", "contact_strains": [-0.02, -0.0271], "area_A2": 117.94, "weight": 0.5, "values": {"electron_barrier_eV": 0.696, "hole_barrier_eV": 1.251, "work_function_of_slab_underside_eV": 4.301, "vacuum_level_change_on_adding_sheet_eV": 0.745, "rigid_work_of_separation_J_per_m2": 0.784, "spacing_between_outer_planes_A": 2.832}, "largest_force_eV_per_A": 0.022, "structure_from_learned_potential": {"cell_A": [[-3.237, 11.212, 0.0], [-8.092, -8.409, 0.0], [0.0, 0.0, 29.455]], "symbols": ["Mo", "S", "Se", "Mo", "S", "Se", "Mo", "S", "Se", "Mo", "S", "Se", "Mo", "S", "Se", "Mo", "S", "Se", "Mo", "S", "Se", "Mo", "S", "Se", "Mo", "S", "Se", "Mo", "S", "Se", "Mo", "S", "Se", "Mo", "S", "Se", "Mo", "S", "Se", "W", "W", "W", "W", "W", "W", "W", "Si", "Si", "Si", "Si", "Si", "Si", "Si", "Si", "Si", "Si", "Si", "Si", "Si", "Si", "W", "W", "W", "W", "W", "W", "W", "Si", "Si", "Si", "Si", "Si", "Si", "Si", "Si", "Si", "Si", "Si", "Si", "Si", "Si", "W", "W", "W", "W", "W", "W", "W", "Si", "Si", "Si", "Si", "Si", "Si", "Si", "Si", "Si", "Si", "Si", "Si", "Si", "Si", "W", "W", "W", "W", "W", "W", "W", "Si", "Si", "Si", "Si", "Si", "Si", "Si", "Si", "Si", "Si", "Si", "Si", "Si", "Si", "W", "W", "W", "W", "W", "W", "W", "Si", "Si", "Si", "Si", "Si", "Si", "Si", "Si", "Si", "Si", "Si", "Si", "Si", "Si"], "positions_A": [[-9.063, 3.751, 20.63], [-9.044, 5.525, 22.328], [-9.076, 5.769, 19.105], [-10.667, 6.565, 20.896], [-10.67, 8.443, 22.44], [-10.662, 8.423, 19.248], [-12.277, 9.382, 20.869], [-12.263, 11.32, 22.268], [-12.246, 11.106, 18.961], [-7.434, 6.564, 20.868], [-7.419, 8.424, 22.435], [-7.428, 8.444, 19.233], [-9.043, 9.37, 20.904], [-9.124, 11.295, 22.36], [-8.943, 11.19, 19.166], [-10.671, 12.194, 20.674], [-10.737, 14.033, 22.221], [-10.569, 14.108, 18.904], [-5.801, 9.371, 20.883], [-5.777, 11.245, 22.411], [-5.84, 11.243, 19.213], [-7.424, 12.181, 20.896], [-7.48, 14.048, 22.434], [-7.371, 14.048, 19.228], [-9.055, 14.974, 20.817], [-9.066, 16.819, 22.406], [-9.021, 16.881, 19.209], [-2.537, 9.367, 20.677], [-2.507, 11.207, 22.226], [-2.695, 11.241, 18.904], [-4.177, 12.165, 20.819], [-4.168, 13.994, 22.433], [-4.216, 14.085, 19.23], [-5.809, 14.974, 20.947], [-5.794, 16.875, 22.455], [-5.815, 16.815, 19.26], [-7.422, 17.78, 20.905], [-7.341, 19.701, 22.356], [-7.494, 19.58, 19.163], [0.027, -0.0, 16.201], [-2.539, 3.601, 16.092], [-4.405, -0.402, 16.101], [-6.234, -4.427, 16.13], [-5.082, 7.214, 16.099], [-6.957, 3.188, 16.202], [-8.792, -0.772, 16.181], [-9.229, 4.284, 16.184], [-8.543, -3.321, 16.261], [-2.294, 1.081, 16.254], [-4.14, -2.925, 16.241], [-3.007, 8.688, 16.209], [-4.827, 4.683, 16.249], [-6.683, 0.668, 16.197], [-7.16, 5.725, 16.228], [-6.489, -1.891, 16.235], [-8.341, -5.877, 16.225], [-2.108, -1.469, 16.239], [-9.029, 1.728, 16.198], [-2.796, 6.126, 16.234], [-4.635, 2.121, 16.234], [-10.057, 1.001, 13.89], [-1.272, 1.802, 13.89], [-3.121, -2.202, 13.89], [-8.207, 5.005, 13.89], [-3.815, 5.406, 13.89], [-5.664, 1.402, 13.89], [-7.514, -2.603, 13.89], [-7.967, 2.476, 13.945], [-7.274, -5.133, 13.945], [-1.031, -0.728, 13.945], [-6.118, 6.48, 13.945], [-9.817, -1.529, 13.945], [-3.574, 2.876, 13.945], [-5.424, -1.128, 13.945], [-5.904, 3.931, 13.945], [-5.211, -3.677, 13.945], [-10.297, 3.531, 13.945], [-4.055, 7.936, 13.945], [-7.754, -0.073, 13.945], [-1.512, 4.332, 13.945], [-3.361, 0.327, 13.945], [-8.785, -0.801, 11.655], [0.0, 0.0, 11.655], [-5.086, 7.208, 11.655], [-6.936, 3.204, 11.655], [-2.543, 3.604, 11.655], [-4.393, -0.4, 11.655], [-6.242, -4.405, 11.655], [-6.696, 0.674, 11.638], [-9.239, 4.278, 11.638], [-2.997, 8.682, 11.638], [-4.846, 4.678, 11.638], [-8.545, -3.331, 11.638], [-2.303, 1.074, 11.638], [-4.152, -2.93, 11.638], [-4.633, 2.129, 11.638], [-7.176, 5.733, 11.638], [-9.025, 1.729, 11.638], [-2.783, 6.134, 11.638], [-6.482, -1.875, 11.638], [-8.332, -5.879, 11.638], [-2.09, -1.474, 11.638], [-7.514, -2.603, 9.412], [-10.057, 1.001, 9.412], [-3.815, 5.406, 9.412], [-5.664, 1.402, 9.412], [-1.272, 1.802, 9.412], [-3.121, -2.202, 9.412], [-8.207, 5.005, 9.412], [-5.424, -1.128, 9.344], [-7.967, 2.476, 9.344], [-9.817, -1.529, 9.344], [-3.574, 2.876, 9.344], [-7.274, -5.133, 9.344], [-1.031, -0.728, 9.344], [-6.118, 6.48, 9.344], [-3.361, 0.327, 9.344], [-5.904, 3.931, 9.344], [-7.754, -0.073, 9.344], [-1.512, 4.332, 9.344], [-5.211, -3.677, 9.344], [-10.297, 3.531, 9.344], [-4.055, 7.936, 9.344], [-6.242, -4.405, 7.187], [-8.785, -0.801, 7.187], [-2.543, 3.604, 7.187], [-4.393, -0.4, 7.187], [0.0, 0.0, 7.187], [-5.086, 7.208, 7.187], [-6.936, 3.204, 7.187], [-4.152, -2.93, 7.0], [-6.696, 0.674, 7.0], [-8.545, -3.331, 7.0], [-2.303, 1.074, 7.0], [-9.239, 4.278, 7.0], [-2.997, 8.682, 7.0], [-4.846, 4.678, 7.0], [-2.09, -1.474, 7.0], [-4.633, 2.129, 7.0], [-6.482, -1.875, 7.0], [-8.332, -5.879, 7.0], [-7.176, 5.733, 7.0], [-9.025, 1.729, 7.0], [-2.783, 6.134, 7.0]]}, "structure_after_dft": {"cell_A": [[-3.237, 11.212, 0.0], [-8.092, -8.409, 0.0], [0.0, 0.0, 29.455]], "symbols": ["Mo", "S", "Se", "Mo", "S", "Se", "Mo", "S", "Se", "Mo", "S", "Se", "Mo", "S", "Se", "Mo", "S", "Se", "Mo", "S", "Se", "Mo", "S", "Se", "Mo", "S", "Se", "Mo", "S", "Se", "Mo", "S", "Se", "Mo", "S", "Se", "Mo", "S", "Se", "W", "W", "W", "W", "W", "W", "W", "Si", "Si", "Si", "Si", "Si", "Si", "Si", "Si", "Si", "Si", "Si", "Si", "Si", "Si", "W", "W", "W", "W", "W", "W", "W", "Si", "Si", "Si", "Si", "Si", "Si", "Si", "Si", "Si", "Si", "Si", "Si", "Si", "Si", "W", "W", "W", "W", "W", "W", "W", "Si", "Si", "Si", "Si", "Si", "Si", "Si", "Si", "Si", "Si", "Si", "Si", "Si", "Si", "W", "W", "W", "W", "W", "W", "W", "Si", "Si", "Si", "Si", "Si", "Si", "Si", "Si", "Si", "Si", "Si", "Si", "Si", "Si", "W", "W", "W", "W", "W", "W", "W", "Si", "Si", "Si", "Si", "Si", "Si", "Si", "Si", "Si", "Si", "Si", "Si", "Si", "Si"], "positions_A": [[-9.05, 3.812, 20.544], [-9.02, 5.56, 22.238], [-9.107, 5.843, 18.979], [-10.654, 6.604, 20.858], [-10.642, 8.476, 22.389], [-10.677, 8.455, 19.192], [-12.264, 9.405, 20.845], [-12.24, 11.355, 22.186], [-12.222, 11.105, 18.905], [-7.421, 6.584, 20.789], [-7.388, 8.448, 22.332], [-7.425, 8.457, 19.154], [-9.029, 9.393, 20.837], [-9.089, 11.314, 22.27], [-8.903, 11.2, 19.059], [-10.631, 12.196, 20.602], [-10.72, 14.059, 22.114], [-10.564, 14.125, 18.862], [-5.78, 9.392, 20.784], [-5.765, 11.252, 22.318], [-5.811, 11.285, 19.104], [-7.4, 12.198, 20.817], [-7.457, 14.061, 22.348], [-7.36, 14.064, 19.131], [-9.026, 14.994, 20.748], [-9.054, 16.839, 22.318], [-9.018, 16.884, 19.114], [-2.533, 9.375, 20.615], [-2.487, 11.237, 22.127], [-2.684, 11.26, 18.869], [-4.173, 12.196, 20.767], [-4.163, 14.024, 22.37], [-4.185, 14.113, 19.178], [-5.794, 14.998, 20.878], [-5.8, 16.89, 22.388], [-5.784, 16.856, 19.197], [-7.417, 17.795, 20.83], [-7.338, 19.718, 22.256], [-7.463, 19.578, 19.049], [0.03, 0.011, 16.228], [-2.545, 3.607, 16.103], [-4.427, -0.4, 16.163], [-6.219, -4.46, 16.22], [-5.075, 7.229, 16.125], [-6.952, 3.182, 16.234], [-8.801, -0.762, 16.238], [-9.231, 4.265, 16.169], [-8.543, -3.323, 16.29], [-2.294, 1.094, 16.292], [-4.139, -2.928, 16.336], [-3.015, 8.702, 16.219], [-4.819, 4.7, 16.267], [-6.701, 0.661, 16.174], [-7.133, 5.717, 16.241], [-6.494, -1.916, 16.257], [-8.36, -5.862, 16.245], [-2.122, -1.463, 16.247], [-9.027, 1.736, 16.169], [-2.794, 6.116, 16.303], [-4.636, 2.127, 16.284], [-10.057, 1.001, 13.94], [-1.272, 1.802, 13.94], [-3.121, -2.202, 13.94], [-8.207, 5.005, 13.94], [-3.815, 5.406, 13.94], [-5.664, 1.402, 13.94], [-7.514, -2.603, 13.94], [-7.967, 2.476, 13.972], [-7.274, -5.133, 13.972], [-1.031, -0.728, 13.972], [-6.118, 6.48, 13.972], [-9.817, -1.529, 13.972], [-3.574, 2.876, 13.972], [-5.424, -1.128, 13.972], [-5.904, 3.931, 13.972], [-5.211, -3.677, 13.972], [-10.297, 3.531, 13.972], [-4.055, 7.936, 13.972], [-7.754, -0.073, 13.972], [-1.512, 4.332, 13.972], [-3.361, 0.327, 13.972], [-8.785, -0.801, 11.678], [0.0, 0.0, 11.678], [-5.086, 7.208, 11.678], [-6.936, 3.204, 11.678], [-2.543, 3.604, 11.678], [-4.393, -0.4, 11.678], [-6.242, -4.405, 11.678], [-6.696, 0.674, 11.671], [-9.239, 4.278, 11.671], [-2.997, 8.682, 11.671], [-4.846, 4.678, 11.671], [-8.545, -3.331, 11.671], [-2.303, 1.074, 11.671], [-4.152, -2.93, 11.671], [-4.633, 2.129, 11.671], [-7.176, 5.733, 11.671], [-9.025, 1.729, 11.671], [-2.783, 6.134, 11.671], [-6.482, -1.875, 11.671], [-8.332, -5.879, 11.671], [-2.09, -1.474, 11.671], [-7.514, -2.603, 9.413], [-10.057, 1.001, 9.413], [-3.815, 5.406, 9.413], [-5.664, 1.402, 9.413], [-1.272, 1.802, 9.413], [-3.121, -2.202, 9.413], [-8.207, 5.005, 9.413], [-5.424, -1.128, 9.372], [-7.967, 2.476, 9.372], [-9.817, -1.529, 9.372], [-3.574, 2.876, 9.372], [-7.274, -5.133, 9.372], [-1.031, -0.728, 9.372], [-6.118, 6.48, 9.372], [-3.361, 0.327, 9.372], [-5.904, 3.931, 9.372], [-7.754, -0.073, 9.372], [-1.512, 4.332, 9.372], [-5.211, -3.677, 9.372], [-10.297, 3.531, 9.372], [-4.055, 7.936, 9.372], [-6.242, -4.405, 7.217], [-8.785, -0.801, 7.217], [-2.543, 3.604, 7.217], [-4.393, -0.4, 7.217], [0.0, 0.0, 7.217], [-5.086, 7.208, 7.217], [-6.936, 3.204, 7.217], [-4.152, -2.93, 7.06], [-6.696, 0.674, 7.06], [-8.545, -3.331, 7.06], [-2.303, 1.074, 7.06], [-9.239, 4.278, 7.06], [-2.997, 8.682, 7.06], [-4.846, 4.678, 7.06], [-2.09, -1.474, 7.06], [-4.633, 2.129, 7.06], [-6.482, -1.875, 7.06], [-8.332, -5.879, 7.06], [-7.176, 5.733, 7.06], [-9.025, 1.729, 7.06], [-2.783, 6.134, 7.06]]}}], "notes_on_the_results": {"notes": ["the sheet is polar, so its ionisation energy and affinity are those of the side that faces the contact; on the free sheet's far side the vacuum level differs from that side's by +0.74 eV, in r²SCAN", "some of the sheet's atoms lie about a bond's length from the contact's, so mixed states may lie in its gap"]}, "run_times": ["starting structure from the learned potential PET-MAD, 2 runs (123 to 144 atoms): 75 to 111 s each on 16 vCPUs (AMD EPYC, Intel Xeon).", "r²SCAN+rVV10 relaxation in our DFT code, 2 runs (123 to 144 atoms): 222 to 644 s each on 60 vCPUs (AMD EPYC, Intel Xeon).", "r²SCAN+rVV10 single point in our DFT code, 2 runs (123 to 144 atoms): 181 to 210 s each on 60 vCPUs (AMD EPYC).", "r²SCAN+rVV10 single points on the whole and its two parts in our DFT code, 2 runs (123 to 144 atoms): 184 to 220 s each on 60 vCPUs (AMD EPYC, Intel Xeon)."]}